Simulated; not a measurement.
{"formula": "Ba3CaP2Cl2", "space_group": "Cm", "property": "spin–orbit splittings at the band edges", "method": {"name": "r²SCAN with spin–orbit coupling", "program": "dft", "known_error": "In our tests on 11 semiconductors with no atom heavier than tellurium, r²SCAN's split-off energies were typically 5% under the measured ones (in Carrier and Wei, arXiv:cond-mat/0403409), while its gaps are usually too narrow, and its spin splittings have had only one test against measurement (Sakano et al., arXiv:1205.3005)."}, "notes": ["The bands, and so the gap, were made self-consistent with spin–orbit coupling, with no atom moved.", "Coordinates of k are in the reciprocal axes of the conventional cell.", "The remaining notes are on the crystal's structure and ground state.", "The gap in r²SCAN+rVV10 is typically 20 to 30% too narrow, by our tests."], "values": {"r²SCAN_gap_without_the_coupling_eV": 1.46, "r²SCAN_gap_with_the_coupling_eV": 1.45, "valence_top_at": "Γ", "conduction_bottom_at": "zone-boundary point k = (1, 0, 0)", "valence_spin_splitting_meV": 0, "valence_spin_splitting_coefficient_α_eV_Å": "under 0.05", "conduction_spin_splitting_meV": 0, "conduction_spin_splitting_coefficient_α_eV_Å": "under 0.05"}, "structure": {"cell": {"a": 14.813, "b": 4.525, "c": 7.845, "beta": 100.26}, "sites": [["Ba", "2a", 0, 0, 0], ["Ba", "2a", 0.2362, 0, 0.7437], ["Ba", "2a", 0.5067, 0, 0.4953], ["Ca", "2a", 0.7155, 0, 0.233], ["P", "2a", 0.1254, 0, 0.3619], ["P", "2a", 0.6191, 0, 0.8784], ["Cl", "2a", 0.3574, 0, 0.1351], ["Cl", "2a", 0.8637, 0, 0.5932]], "relaxed_in": "r²SCAN+rVV10", "starting_structure": "a calculated one, made by putting other elements into a structure from the Materials Project or the Crystallography Open Database and relaxing it with the learned potential PET-OMat"}, "ground_state": {"method": "r²SCAN+rVV10", "program": "dft", "energy_above_hull_meV_per_atom": 31, "magnetic_order": "none"}, "notes_on_the_results": {"notes": ["Without the coupling, neither edge is a threefold level that lies clear of the other bands, so no split-off energy is given.", "Spins at the valence edge: the band's two branches lie within 1 meV of each other. Near Γ they have no splitting that is linear in k, or one with a coefficient under 0.05 eV Å. The fit gives about 0.045, which is too small to be resolved here.", "Spins at the conduction edge: the band's two branches lie within 1 meV of each other. Near the zone-boundary point k = (1, 0, 0) they have no splitting that is linear in k, or one with a coefficient under 0.05 eV Å. The fit gives about 0.017, which is too small to be resolved here."]}, "run_times": {"this_property": ["r²SCAN single point, 2 runs (8 atoms): 13 s (36 k-points) and 33 s (160 k-points) on 4 vCPUs (Intel Xeon).", "r²SCAN single point with band energies, 4 runs (8 atoms, 36 k-points): from 9 s (bands at 6 k-points) to 34 s (bands at 100 k-points) on 4 vCPUs (Intel Xeon), summing to 91 s.", "r²SCAN+SOC single point with band energies (8 atoms, 36 k-points, with a search for the band edges over many further k-points): 54 s on 16 vCPUs (Intel Xeon).", "Together these used 24 vCPU-minutes."]}}